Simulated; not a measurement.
{"formula": "Na2CaZrSi2O7F2", "space_group": "P2_1/c", "property": "point defect", "of": {"defect": "N on O's site", "site": ["O", "4e", 0.1253, 0.6507, 0.8382]}, "method": {"name": "r²SCAN supercell at one k-point, searched from several starting structures in PBEsol, relaxed in VASP, given its energies by single points in our DFT code, corrected for its size, and set against HSE06's band edges", "program": "VASP 6.6.1 for the supercells' structures, with our DFT code for their energies, our DFT code for the band edges and the permittivity, and pydefect 0.10.1 for the correction", "known_error": "Twenty-four acceptors' levels were 0.26 eV from measured ones on average, and mostly too deep; formation energies were 0.5 eV off for Schottky and Frenkel pairs, nearly all in halides, and a like calculation of neutral oxygen vacancies was 0.8 eV off. All those tests but the oxygen vacancies' had VASP's energies for the supercells, and not our DFT code's. The cells weren't relaxed again in our DFT code, which would usually change the energies only slightly. A capture's relaxation and emission peak are more sensitive to that."}, "notes": ["The remaining notes are on the crystal's structure and ground state.", "The gap in r²SCAN is typically 20 to 30% too narrow, by our tests."], "caution": "Some of these results are doubtful; see the notes after them.", "structure": {"cell": {"a": 7.276, "b": 10.495, "c": 10.018, "beta": 89.93}, "sites": [["Na", "4e", 0.1139, 0.0743, 0.1182], ["Na", "4e", 0.3721, 0.5648, 0.3781], ["Ca", "4e", 0.1278, 0.7017, 0.1076], ["Zr", "4e", 0.3735, 0.197, 0.3892], ["Si", "4e", 0.097, 0.1193, 0.6697], ["Si", "4e", 0.3457, 0.6203, 0.8345], ["O", "4e", 0.1253, 0.6507, 0.8382], ["O", "4e", 0.1343, 0.5194, 0.226], ["O", "4e", 0.1625, 0.143, 0.5156], ["O", "4e", 0.1666, 0.2363, 0.7648], ["O", "4e", 0.381, 0.0245, 0.2861], ["O", "4e", 0.4126, 0.6464, 0.9859], ["O", "4e", 0.4221, 0.7285, 0.7333], ["F", "4e", 0.1331, 0.611, 0.5168], ["F", "4e", 0.3742, 0.1267, 0.9879]], "relaxed_in": "r²SCAN", "starting_structure": "a measured one from the Crystallography Open Database"}, "values": {"host_band_gap_eV": 6.73, "stable_charges": [1, 0, -1], "transition_levels": [{"charges": "+1/0", "above_valence_band_eV": null, "below_conduction_band_eV": null}, {"charges": "0/-1", "above_valence_band_eV": 2.49, "below_conduction_band_eV": 4.24}], "formation_energy_with_fermi_level_at_valence_band_top_eV": {"+1": null, "0": 2.42, "-1": 4.91}, "formation_energy_with_fermi_level_in_mid_gap_eV": 1.55, "growth_for_these_energies": {"favours_the_defect": "most", "chemical_potentials_from_elements_at_0_K_eV": {"N": -1.03, "O": -3.85}, "in_equilibrium_with": ["N₂ gas at 1000 K and 1 bar", "solid CaF₂ from the Materials Project", "solid ZrO₂ from the Materials Project", "solid NaSiON (structure by analogy)"]}, "unpaired_electrons": {"+1": null, "0": 1, "-1": 0}, "capture_of_a_carrier": {"charge_before": 0, "captures": "electron", "zero_phonon_line_eV": 4.24, "relaxation_energy_eV": 1.59, "mean_phonon_energy_meV": 78, "huang_rhys_factor": null, "classical_barrier_to_nonradiative_capture_eV": null, "emission_peak_if_radiative_eV": 2.65, "emission_width_at_300_K_eV": 0.87}}, "ground_state": {"method": "r²SCAN", "program": "our DFT code", "energy_above_hull_meV_per_atom": 0, "magnetic_order": "none"}, "notes_on_the_results": {"notes": ["Charges from +1 to −1 were calculated, in a supercell of 120 atoms whose images lie 12.4 Å apart. There, at one mean-value k-point, away from Γ, VASP relaxed 13 defect structures with PBEsol, and then, with r²SCAN, the best at each charge that the defect held. A relaxation stops, often at its first step in the second functional, once it is predicted to gain under 4 meV more in the first or 8 meV in the second, and that gain is counted. One that runs out of steps may have up to 50 meV left. The size correction (after Kumagai and Oba) uses a static permittivity of 7.4 to 13.1 by axis. Of three sites it is on the one that is lowest at a charge of −1, by 0.48 and 1.52 eV in PBEsol. Its other charges were started only there, and on another site its levels may differ. Of the seven sites that O has, only three were calculated.", "Aligned by the mean electrostatic potential, HSE06's valence-band top lies 0.81 eV below r²SCAN's, and its conduction-band bottom 0.40 eV above r²SCAN's, whose gap is 5.53 eV with the supercell's settings. Unless it is said below, a deep level stays put while those edges move, so its depth changes by that edge's shift.", "The formation energies and levels are from single points in our DFT code with r²SCAN, at the same k-point, on the structures that VASP relaxed: the perfect cell's and the defect's at charges of +1, 0 and −1. The elements' energies are our DFT code's too, as the chemical potentials are. The structures, the spins, the orbitals that decide which states count and the relaxation that follows a capture are VASP's. So are r²SCAN's own gap and band edges above, and the energy by which the perfect crystal traps a carrier, which therefore compares only roughly with the energies here.", "At a charge of −1, it has 2 Si at 1.65 Å and 1 Ca at 2.50 Å, where O had 2 Si at 1.64 Å. At a charge of 0, with one unpaired electron and 68% of the atoms' spin on one N, it has 2 Si at 1.70 Å, where O had 2 Si at 1.64 Å. At a charge of +1, with two unpaired electrons and 64% of the atoms' spin on one N, it has 2 Si at 1.75 Å, where O had 2 Si at 1.64 Å.", "At a charge of 0 the defect can capture an electron from the conduction-band bottom, which frees 4.24 eV. The atoms then move, by 3.8 amu^½ Å in mass-weighted distance, and give 1.59 eV to phonons, so the emission peaks at 2.65 eV. Of that relaxation, 0.46 eV is the correction for the cell's size, mostly for the ions' polarisation beyond it. The motion and its forces are only those within the cell. By the forces that set off that motion, the phonons' mean energy is 78 meV. That makes the band 0.83 eV wide at half its height in the cold, and 0.87 eV at 300 K. The classical barrier to capture and the Huang–Rhys factor are too sensitive to the small forces that were left on the initial structure to be given. Any error in HSE06's gap passes into these energies. Stiff modes rule the phonons' mean energy, so a Huang–Rhys factor made from it would be a lower bound. The electron is taken from its band's edge, though by this method it first traps itself in this crystal, by 1.04 eV, which would lower the zero-phonon line by as much. In our tests in GaN, this method's emission peaks were 0.15 to 0.9 eV too low.", "F₂, N₂ and O₂ are taken as no richer than at 1000 K and 1 bar, and all else is at 0 K. With the Fermi level less than 1.82 eV below the conduction-band bottom its energy is below zero, so it would form until it had pushed the Fermi level back.", "By this method, the last hole at a charge of +1 is bound hardly more deeply, if at all, than one that traps itself in the perfect crystal, which gains 1.36 eV with its self-interaction avoided. So it may belong or pass to the host, and that charge may not be stable. Each charge's spin was chosen at a k-point that splits degenerate levels, and in PBEsol unless another came close there, so a higher one may be the true one. Only the nearest neighbours are listed, so longer bonds may be left out. HSE06 often makes so wide a gap too narrow, by a few tenths of an eV or, in the widest, by over 2 eV, so levels may lie further from one edge or both than is given, and one just inside the true gap may be missed. The edges' error also passes into the formation energies of charged states, and of those with a shallow or localised carrier.", "With two or more holes, this defect may have a lower structure than the search found, since the atoms around it can then bond or move in more ways than were tried. So the values that this is likeliest to change aren't given, and the others are for the structures that were found."]}, "run_times": {"this_property": ["Our DFT code, r²SCAN single point (60 atoms, 16 k-points): 8 s on 16 vCPUs (AMD EPYC).", "Our DFT code, HSE06 single point with band energies (60 atoms, 12 k-points, bands at 3 k-points): 5.2 min on 32 vCPUs (Intel Xeon).", "Our DFT code, r²SCAN single point with band energies (60 atoms, 36 k-points, bands at 4 k-points): 39 s on 16 vCPUs (Intel Xeon).", "Our DFT code, r²SCAN DFPT Γ-point phonons, permittivity and Born charges with their ground state (60 atoms, 16 k-points, further k-points of its own for the field's response): 7.2 min on 16 vCPUs (Intel Xeon).", "pydefect, finite-size charge corrections, 14 runs: 2 to 4 s each on 4 vCPUs, summing to 35 s.", "Our DFT code, r²SCAN single point, 4 runs (120 atoms, 1 k-point): from 97 s to 4.6 min (spin-polarised, charged cell) on 4 vCPUs (Intel Xeon), summing to 12 min.", "Its runs, timed or not, include those on the perfect crystal, and any on an element, but not those behind its hull of competing phases."]}}